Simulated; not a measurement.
{"formula": "BiPtO3", "space_group": "P2_1/m", "property": "spin–orbit splittings at the band edges", "method": {"name": "r²SCAN with spin–orbit coupling", "program": "dft", "known_error": "In our tests on 11 semiconductors with no atom heavier than tellurium, r²SCAN's split-off energies were typically 5% under the measured ones (in Carrier and Wei, arXiv:cond-mat/0403409), while its gaps are usually too narrow, and its spin splittings have had only one test against measurement (Sakano et al., arXiv:1205.3005)."}, "notes": ["The bands, and so the gap, were made self-consistent with spin–orbit coupling, with no atom moved.", "The crystal has an inversion, which with time reversal keeps every level twofold, so no band's spins are split.", "Coordinates of k are in the reciprocal axes of the conventional cell.", "The remaining notes are on the crystal's structure and ground state.", "With spin–orbit coupling a gap in r²SCAN is usually too narrow, so it needn't be nearer the real one than the gap without."], "caution": "The crystal's structure or ground state is in some doubt; see the notes after the results.", "values": {"r²SCAN_gap_without_the_coupling_eV": 1.1, "r²SCAN_gap_with_the_coupling_eV": 0.95, "valence_top_at": "zone-boundary point k = (0.5, 0, −0.5)", "conduction_bottom_at": "zone-boundary point k = (0.5, 0, 0)", "valence_spin_splitting_meV": 0, "valence_spin_splitting_coefficient_α_eV_Å": 0, "conduction_spin_splitting_meV": 0, "conduction_spin_splitting_coefficient_α_eV_Å": 0}, "structure": {"cell": {"a": 5.922, "b": 7.304, "c": 6.408, "beta": 108.08}, "sites": [["Bi", "2e", 0.0017, 0.25, 0.4548], ["Bi", "2e", 0.4599, 0.25, 0.952], ["Pt", "2a", 0, 0, 0], ["Pt", "2d", 0.5, 0, 0.5], ["O", "2e", 0.6464, 0.25, 0.4769], ["O", "2e", 0.8917, 0.25, 0.0499], ["O", "4f", 0.1196, 0.0503, 0.7427], ["O", "4f", 0.351, 0.0279, 0.1711]], "relaxed_in": "r²SCAN", "starting_structure": "a calculated one from the Alexandria database"}, "ground_state": {"method": "r²SCAN", "program": "dft", "energy_above_hull_meV_per_atom": 54, "magnetic_order": "none"}, "notes_on_the_results": {"notes": ["Without the coupling, neither edge is a threefold level that lies clear of the other bands, so no split-off energy is given.", "The remaining notes are on the crystal's structure and ground state.", "In our tests on compounds of Rh, Ir, Pd, Pt or Au with oxygen or a halogen, so narrow a gap in r²SCAN was typically 45 to 65% narrower than HSE06's, which may itself be too wide."]}, "run_times": {"this_property": ["r²SCAN+SOC single point with band energies (20 atoms, 40 k-points, with a search for the band edges over many further k-points): 20 s on 16 vCPUs (AMD EPYC)."]}}